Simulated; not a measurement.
{"formula": "Ag8Cr3O12I2", "space_group": "P6_3/m", "property": "spin–orbit splittings at the band edges", "method": {"name": "r²SCAN with spin–orbit coupling", "program": "dft", "known_error": "In our tests on 11 semiconductors with no atom heavier than tellurium, r²SCAN's split-off energies were typically 5% under the measured ones (in Carrier and Wei, arXiv:cond-mat/0403409), while its gaps are usually too narrow, and its spin splittings have had only one test against measurement (Sakano et al., arXiv:1205.3005)."}, "notes": ["The bands, and so the gap, were made self-consistent with spin–orbit coupling, with no atom moved.", "The crystal has an inversion, which with time reversal keeps every level twofold, so no band's spins are split.", "The remaining notes are on the crystal's structure and ground state.", "The gap in r²SCAN is typically 20 to 30% too narrow, by our tests."], "structure": {"cell": {"a": 9.418, "c": 10.203}, "sites": [["Ag", "2b", 0, 0, 0], ["Ag", "2c", "1/3", "2/3", 0.25], ["Ag", "12i", -0.0035, 0.3691, 0.5741], ["Cr", "6h", 0.0022, 0.2815, 0.25], ["I", "4f", "1/3", "2/3", 0.5247], ["O", "6h", 0.0402, 0.4742, 0.25], ["O", "6h", 0.3484, 0.1949, 0.25], ["O", "12i", 0.083, 0.253, 0.1146]], "relaxed_in": "r²SCAN", "starting_structure": "a calculated one from the Materials Project"}, "values": {"r²SCAN_gap_without_the_coupling_eV": 1.58, "r²SCAN_gap_with_the_coupling_eV": 1.56, "valence_top_at": "M", "conduction_bottom_at": "M", "valence_spin_splitting_meV": 0, "valence_spin_splitting_coefficient_α_eV_Å": 0, "conduction_spin_splitting_meV": 0, "conduction_spin_splitting_coefficient_α_eV_Å": 0}, "ground_state": {"method": "r²SCAN", "program": "dft", "energy_above_hull_meV_per_atom": 0, "magnetic_order": "none"}, "notes_on_the_results": {"notes": ["Without the coupling, neither edge is a threefold level that lies clear of the other bands, so no split-off energy is given."]}, "run_times": {"this_property": ["r²SCAN+SOC single point with band energies (50 atoms, 3×3×3 k-mesh, with a search for the band edges over many further k-points): 1.8 min on 16 vCPUs (Intel Xeon)."]}}